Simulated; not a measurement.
{"formula": "Cs2RbAlCl6", "space_group": "Fm-3m", "property": "spin–orbit splittings at the band edges", "method": {"name": "r²SCAN with spin–orbit coupling", "program": "dft", "known_error": "In our tests on 11 semiconductors with no atom heavier than tellurium, r²SCAN's split-off energies were typically 5% under the measured ones (in Carrier and Wei, arXiv:cond-mat/0403409), while its gaps are usually too narrow, and its spin splittings have had only one test against measurement (Sakano et al., arXiv:1205.3005)."}, "notes": ["The bands, and so the gap, were made self-consistent with spin–orbit coupling, with no atom moved.", "The crystal has an inversion, which with time reversal keeps every level twofold, so no band's spins are split.", "The remaining notes are on the crystal's structure and ground state.", "The gap of a halide in r²SCAN+rVV10 is typically 25 to 35% too narrow, by our tests."], "structure": {"cell": {"a": 10.733}, "sites": [["Cs", "8c", 0.25, 0.25, 0.25], ["Rb", "4a", 0, 0, 0], ["Al", "4b", 0.5, 0.5, 0.5], ["Cl", "24e", 0.2833, 0, 0]], "relaxed_in": "r²SCAN+rVV10", "starting_structure": "a calculated one from the Open Quantum Materials Database"}, "values": {"r²SCAN_gap_without_the_coupling_eV": 5.6, "r²SCAN_gap_with_the_coupling_eV": 5.58, "valence_top_at": "Γ", "conduction_bottom_at": "Γ", "valence_split_off_energy_eV": 0.065, "valence_spin_splitting_meV": 0, "valence_spin_splitting_coefficient_α_eV_Å": 0, "conduction_spin_splitting_meV": 0, "conduction_spin_splitting_coefficient_α_eV_Å": 0}, "ground_state": {"method": "r²SCAN+rVV10", "program": "dft", "energy_above_hull_meV_per_atom": 15, "magnetic_order": "none"}, "notes_on_the_results": {"notes": ["Without the coupling, the valence edge at Γ is a threefold level. With it, the edge there is fourfold, counting spins, and a twofold level lies 65 meV lower, which is the split-off energy.", "Without the coupling, the conduction edge isn't a threefold level that lies clear of the other bands, so it gets no split-off energy."]}, "run_times": {"this_property": ["r²SCAN single point, 2 runs (10 atoms): 5 s (3×3×3 k-mesh) and 9 s (5×5×5 k-mesh) on 4 vCPUs (Intel Xeon).", "r²SCAN single point with band energies, 2 runs (10 atoms, 3×3×3 k-mesh): 6 s (bands at 2 k-points) and 11 s (bands at 20 k-points) on 4 vCPUs (Intel Xeon).", "r²SCAN+SOC single point with band energies (10 atoms, 3×3×3 k-mesh, with a search for the band edges over many further k-points): 4 s on 16 vCPUs (AMD EPYC).", "Together these used 3.1 vCPU-minutes."]}}